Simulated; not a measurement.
{"formula": "Cr4Mn5", "space_group": "I4/mmm", "property": "Bader charges", "method": {"name": "r²SCAN, with Bader's analysis of the density", "program": "our DFT code", "known_error": "In our tests on over 100 crystals, our DFT code's and VASP's mean charges of an element differed by 0.01 e in the median, and by about 0.3 e at most, in perchlorates, where our DFT code's match a calculation with all the electrons."}, "notes": ["Sites are numbered by element in the order of the structure's list, and are given only where an element's atoms differ by 0.05 e or more.", "A Bader charge is not an oxidation state: in a salt it's usually smaller, and in an alloy it also counts how the atoms share the space.", "Our own script averages the atoms' charges, and gives any maximum of the density on a bond between two like atoms of a non-metal or metalloid to those atoms.", "Electrons between the atoms, as in an electride, count as an atom's unless the density has a maximum there.", "The remaining notes are on the crystal's structure and ground state.", "r²SCAN puts the magnetic metals Cr, Fe and Co too low in energy beside many of their compounds, so one that has been made can seem unstable, most of all where that element is among its competing phases.", "r²SCAN can give a metal moments that are too large, or that the real one lacks, and can choose the wrong order.", "r²SCAN's large moments on Cr or Mn made several metals' volumes over 5% too large in our tests."], "values": {"mean_charges_e": {"Cr": 0.05, "Mn": -0.04}, "charges_of_unlike_sites_e": {"Mn1": 0.06, "Mn2": -0.06}, "mean_basin_volumes_Å3": {"Cr": 14.1, "Mn": 14.4}}, "structure": {"cell": {"a": 9.266, "c": 2.989}, "sites": [["Cr", "8i", 0.3346, 0, 0], ["Mn", "2a", 0, 0, 0], ["Mn", "8h", 0.3323, 0.3323, 0]], "relaxed_in": "r²SCAN", "starting_structure": "a calculated one from the Alexandria database"}, "ground_state": {"method": "r²SCAN", "program": "our DFT code", "energy_above_hull_meV_per_atom": 30, "magnetic_order": "antiferromagnetic"}, "run_times": {"this_property": ["Our DFT code, r²SCAN single point with Bader charges (18 atoms, 352 k-points, spin-polarised): 34 s on 16 vCPUs (AMD EPYC)."]}}